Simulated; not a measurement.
{"formula": "CuGaSe2", "space_group": "I-42d", "property": "point defect", "of": {"defect": "interstitial Cu"}, "method": {"name": "r²SCAN supercell at one k-point, searched from several starting structures in PBEsol, corrected for its size, and set against HSE06's band edges, with the energies of the states that are stable or nearly so from a larger supercell of 128 atoms", "program": "VASP 6.6.1, with our DFT code for the band edges and the permittivity, and pydefect 0.10.1 for the correction", "known_error": "This sort of defect wasn't checked systematically, but donors' levels deeper than 0.1 eV were 0.4 eV from measured ones on average, and anion vacancies' 0.6 eV; formation energies were 0.5 eV off for Schottky and Frenkel pairs, nearly all in halides, and a like calculation of neutral oxygen vacancies was 0.8 eV off; those tests had no larger supercell."}, "notes": ["Charges from +3 to −1 were calculated, in a supercell of 48 atoms whose images lie 10.5 Å apart. There, at one mean-value k-point, away from Γ, VASP relaxed 15 defect structures with PBEsol, and then, with r²SCAN, the best at each charge that the defect held. A relaxation stops, often at its first step in the second functional, once it is predicted to gain under 4 meV more in the first or 8 meV in the second, and that gain is counted. One that runs out of steps may have up to 50 meV left. The size correction (after Kumagai and Oba) uses a static permittivity of 11.7 to 12.5 by axis.", "Where Cu has a partly filled d or f shell, its levels are less sure, since r²SCAN misplaces such a shell.", "Only its likeliest places were calculated, so a lower one may have been missed. Only the nearest neighbours are listed, so longer bonds may be left out.", "The remaining notes are on the crystal's structure and ground state.", "r²SCAN puts Cu's and Ag's filled d levels too high, so such a compound's gap is typically 0.6 to 1.1 eV too narrow, and can close."], "values": {"host_band_gap_eV": 1.35, "stable_charges": [1, 0], "transition_levels": [{"charges": "+1/0", "above_valence_band_eV": 1.34, "below_conduction_band_eV": 0.01, "kind": "shallow donor"}], "formation_energy_with_fermi_level_at_valence_band_top_eV": {"+1": 0.74, "0": 2.08, "-1": 3.95}, "formation_energy_with_fermi_level_in_mid_gap_eV": 1.41, "growth_for_these_energies": {"favours_the_defect": "most", "chemical_potentials_from_elements_at_0_K_eV": {"Cu": 0.0}, "in_equilibrium_with": ["elemental Cu"]}, "opposite_growth": {"chemical_potentials_from_elements_at_0_K_eV": {"Cu": -0.54}, "in_equilibrium_with": ["elemental Se", "solid Ga₂Se₃ from the Materials Project"], "adds_to_formation_energy_eV": 0.54}}, "structure": {"cell": {"a": 5.608, "c": 11.099}, "sites": [["Cu", "4a", 0, 0, 0], ["Ga", "4b", 0, 0, 0.5], ["Se", "8d", 0.2464, 0.25, 0.125]], "relaxed_in": "r²SCAN", "starting_structure": "a measured one from the Crystallography Open Database"}, "ground_state": {"method": "r²SCAN", "program": "our DFT code", "energy_above_hull_meV_per_atom": 0, "magnetic_order": "none"}, "notes_on_the_results": {"notes": ["Aligned by the mean electrostatic potential, HSE06's valence-band top lies 0.58 eV below r²SCAN's, and its conduction-band bottom 0.21 eV above r²SCAN's, whose gap is 0.56 eV with the supercell's settings. Unless it is said below, a deep level stays put while those edges move, so its depth changes by that edge's shift.", "With r²SCAN, VASP also relaxed the states that are stable or nearly so in a larger supercell, of 128 atoms whose images lie 15.8 Å apart, and corrected them likewise. That changed their energies by +0.01 eV at +1. The results include those changes, while the structures and any other state's energy are the first cell's. Counting from the valence-band top, the first cell alone gave (+1/0) shallow, about 0.01 eV from the conduction-band bottom by a hydrogen-like model.", "The level (+1/0) is shallow: no deeper state of its electron was found by a search that began in PBEsol, and a hydrogen-like model with a calculated band mass of 0.1 free-electron masses binds it by roughly 0.01 eV. No negative state was found to be stable in the gap (though the crossing (+1/−1) lies only 0.26 eV inside the conduction band).", "At a charge of +1, it has 4 Se at 2.47 to 2.53 Å, 3 Cu at 2.67 Å and 3 Ga at 2.86 to 2.94 Å.", "At a charge of −1 it or the atoms near it can rearrange, but the best such structure that was found misses being stable by 0.52 eV where it comes nearest: it has 2 Ga at 2.36 to 2.39 Å, 2 Cu at 2.43 Å and 3 Se at 2.45 to 2.61 Å, and one Ga atom has moved 0.8 Å towards it."]}, "run_times": {"this_property": ["Our DFT code, r²SCAN single point (8 atoms, 75 k-points): 12 s on 4 vCPUs (Intel Xeon).", "Our DFT code, HSE06 single point with band energies (8 atoms, 5×5×5 k-mesh, bands at 1 k-point): 2.5 min on 16 vCPUs (Intel Xeon).", "Our DFT code, r²SCAN single point with band energies (8 atoms, 5×5×5 k-mesh, bands at 4 k-points): 17 s on 4 vCPUs (Intel Xeon).", "Our DFT code, r²SCAN DFPT Γ-point phonons, permittivity and Born charges with their ground state (8 atoms, 245 k-points, 245-point k-mesh for the density and further k-points of its own for the field's response): 2.4 min on 16 vCPUs (Intel Xeon).", "pydefect, finite-size charge corrections, 20 runs: 1 to 3 s each on 4 vCPUs (AMD EPYC), summing to 45 s.", "Its runs, timed or not, include those on the perfect crystal, and any on an element, but not those behind its hull of competing phases."]}}